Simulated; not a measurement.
{"formula": "SrS", "space_group": "Fm-3m", "property": "relaxed structure and ground state", "method": {"name": "PBEsol", "program": "VASP 6.6.1", "in_general": "The crystal is relaxed with density functional theory in VASP, a plane-wave PAW code, using PBEsol, a GGA functional, with spin. DFT starts from a learned potential's guess (PET-MAD or PET-OMat) where that lies near the starting structure, and from the starting structure too where the guess goes far. A few collinear magnetic orders are tried wherever a moment survives, and the relaxation keeps the starting symmetry unless such an order lowers it. All this is at 0 K, for perfectly ordered crystals, without zero-point energy, spin–orbit coupling, a Hubbard U or long-range dispersion forces. VASP gives the energies, forces and stresses, and our own optimiser moves the atoms and the cell, with the stress corrected for the finite cutoff."}, "values": {"volume_Å3_per_atom": 26.6, "density_g_per_cm3": 3.74, "formation_energy_eV_per_atom": -2.195, "band_gap_eV": 2.29, "least_direct_gap_eV": 2.77, "magnetic_order": "none"}, "structure": {"cell": {"a": 5.97}, "sites": [["Sr", "4a", 0, 0, 0], ["S", "4b", 0.5, 0.5, 0.5]], "relaxed_in": "PBEsol", "starting_structure": "a measured one from the Crystallography Open Database", "before_relaxation": {"space_group": "Fm-3m", "cell": {"a": 6.019}, "sites": [["Sr", "4a", 0, 0, 0], ["S", "4b", 0.5, 0.5, 0.5]]}}, "measured": ["Measured at an unlisted temperature: a = 6.019 Å (Rutt et al., Chemical Communications, 2006; COD 7101265). The relaxed volume is 2.4% smaller."], "notes_on_the_results": {"notes": ["Relaxed SrS: space group Fm-3m, 2 atoms in the primitive cell, 26.60 Å³ per atom, 3.74 g/cm³", "Neighbours: Sr has 6 S at 2.99 Å [SrS₆ octahedron]. S has 6 Sr at 2.99 Å.", "Formation energy: −2.195 eV per atom, from fcc Sr (space group Fm-3m) and orthorhombic S₈ (space group Fddd).", "Magnetism: no moments survive from a start with parallel spins.", "Band gap (PBEsol): 2.29 eV, indirect, from Γ to X. The least direct gap is 2.77 eV, at X."]}, "run_times": {"this_calculation": ["VASP, PBEsol single point, 2 runs (2 atoms): 8 s (5×5×5 k-mesh, spin-polarised, light settings) and 8 s (7×7×7 k-mesh) on 16 vCPUs (AMD EPYC).", "The learned potential PET-OMat, finite-difference Hessian to precondition DFT's relaxation (2 atoms): 7 s on 4 vCPUs (AMD EPYC).", "VASP, PBEsol relaxation (2 atoms, 5×5×5 k-mesh, 3 steps): 13 s on 16 vCPUs (Intel Xeon).", "VASP, PBEsol single point with band energies (2 atoms, 6×6×6 k-mesh, bands at 52 k-points): 14 s on 16 vCPUs (AMD EPYC).", "Together these used 12 vCPU-minutes."]}}